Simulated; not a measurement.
{"guest": "As", "face": "Mo(100)", "about": "As in place of Mo, from the face inwards. That bears on whether it gathers at the face of a growing film of Mo, or is buried in it.", "method": "Plane-wave PAW DFT in VASP 6.6.1, with its usual datasets at 450 eV. rev-vdW-DF2 made the structures, from the proposals of the learned potential PET-MAD. RPBE, BEEF-vdW and r²SCAN+rVV10 are single points on those, with all lengths scaled to each one's own lattice. The face is an ideal one, in a small cell with no other defect, and energies are electronic unless they say otherwise. The slab is Mo56, 9.3 Å thick with its lowest 16 atoms held, in a cell of 0.79 nm² by 22.9 Å. Its k-mesh is 3×3 for structures and 4×4 shifted for energies, which are extrapolated from a Gaussian smearing of 0.2 eV, and have a dipole correction. The slab's runs have no spin, and each state was tested for a magnet from one start in rev-vdW-DF2. Against rev-vdW-DF2's, lengths are +0.9% in RPBE, +0.6% in BEEF-vdW, +0.0% in r²SCAN+rVV10. The guest is counted from AsH3 less 3/2 H2, in the gas, and the atom that it replaces from solid Mo.", "search": "One Mo atom was replaced in each of 4 of its planes. At each site, PET-MAD relaxed 32 starts up to 1.5 Å off the site, and DFT the lowest one or two that stayed within 2.4 Å of it and left the other atoms on theirs. Any structure in which whole planes of the film had slid was set aside, even if lower, since these values are for the unfaulted film. The guest may be lower between the atoms, on top of the face, or where a neighbour has filled the site, none of which is sought here, and nor is any barrier.", "known_errors": ["Our check against measurements, mostly quoted ones, had only lone atoms in pure metals, with no halogen and only two on a lattice site. It added the interstitials' zero-point energies. For the deepest H's energy against the enthalpy of solution in the bulk, in 14 cases (H), rev-vdW-DF2 was off by a mean 0.11 eV (24% of their mean size), and by 21% in the changes between them, which met our mark. The first figure is 42% in RPBE, 52% in BEEF-vdW and 23% in r²SCAN+rVV10. For the face's state against the deepest, beside the enthalpy of segregation, in 15 cases (C, S, Si and H), rev-vdW-DF2 was off by a mean 0.29 eV (23% of their mean size), and by 56% in the changes between them, which missed our mark. The first figure is 25% in RPBE, 25% in BEEF-vdW and 30% in r²SCAN+rVV10. Those on a lattice site were off by 0.70 eV (50%) and 0.75 eV (79%), against measurements that we had marked beforehand as weak.", "In random samples, the differences between a case's states and tops moved by a mean 0.01 eV (1% of their mean size) and at most 0.10 eV, in 174 cases, with two more k-points each way in rev-vdW-DF2. Lone atoms' formation energies then moved by a mean 0.01 eV (1% of their mean size) and at most 0.14 eV, in 171 cases. The Bader charges' grid wasn't tested.", "Our DFT code, a second code with its own datasets, differed on the energies between states and tops by a mean 0.02 eV (1% of their mean size) and at most 0.14 eV, in 122 cases, and in r²SCAN+rVV10 by a mean 0.02 eV (1% of their mean size) and at most 0.15 eV, in 122 cases. It didn't repeat the formation energies.", "On lattice sites, a larger slab moved those differences in rev-vdW-DF2 by a mean 0.11 eV (13% of their mean size) and at most 0.53 eV, in 18 cases, and the formation energies by a mean 0.09 eV (5% of their mean size) and at most 0.59 eV, in 20 cases.", "Between the atoms, a larger slab moved those differences in rev-vdW-DF2 by a mean 0.08 eV (4% of their mean size) and at most 0.37 eV, in 9 cases, and the formation energies by a mean 0.05 eV (4% of their mean size) and at most 0.20 eV, in 9 cases.", "With three times the starts, on the same potential, 1 of 119 states and 1 of 15 tops were new or over 0.05 eV lower."], "sites": [{"site_under_the_outermost_atoms_Å": 0.0, "the_guest_lies": "in the site", "formation_energy_eV": {"rev-vdW-DF2": -2.83, "RPBE": -2.29, "BEEF-vdW": -2.68, "r²SCAN+rVV10": -2.83, "range": "0.54 eV, 20% of their mean size", "signs": "agree"}, "energy_over_that_at_4.6_Å_eV": {"rev-vdW-DF2": -2.76, "RPBE": -2.75, "BEEF-vdW": -2.76, "r²SCAN+rVV10": -2.93, "range": "0.18 eV, 6% of their mean size", "signs": "agree"}, "in_rev-vdW-DF2": {"move_off_the_site_Å": 0.19, "height_over_the_clean_face's_outermost_atoms_Å": 0.02, "nearest_neighbours_Å": {"Mo": [2.68, 2.69, 2.69, 2.69, 3.0, 3.14, 3.15]}, "bader_charge_e": -0.66, "largest_move_of_a_film_atom_Å": 0.26, "it_and_its_neighbours_Å": "As 0.00 0.00 0.02; Mo -2.25 0.00 -1.45; Mo 2.28 0.00 -1.42; Mo 0.02 2.27 -1.43; Mo 0.02 -2.28 -1.42; Mo 0.02 0.00 -2.98; Mo -2.20 2.24 -0.05; Mo -2.21 -2.24 -0.05"}}, {"site_under_the_outermost_atoms_Å": 1.4, "the_guest_lies": "in the site", "formation_energy_eV": {"rev-vdW-DF2": -0.29, "RPBE": 0.24, "BEEF-vdW": -0.11, "r²SCAN+rVV10": -0.13, "range": "0.53 eV, 275% of their mean size", "signs": "differ"}, "energy_over_that_at_4.6_Å_eV": {"rev-vdW-DF2": -0.21, "RPBE": -0.23, "BEEF-vdW": -0.19, "r²SCAN+rVV10": -0.23, "range": "0.04 eV, 19% of their mean size", "signs": "agree"}, "in_rev-vdW-DF2": {"move_off_the_site_Å": 0.47, "height_over_the_clean_face's_outermost_atoms_Å": -1.18, "nearest_neighbours_Å": {"Mo": [2.47, 2.59, 2.64, 2.69, 2.69, 2.85, 2.85, 2.94, 2.94]}, "bader_charge_e": -0.67, "largest_move_of_a_film_atom_Å": 0.29, "it_and_its_neighbours_Å": "As 0.00 0.00 -1.18; Mo 2.27 0.00 -0.19; Mo -1.84 0.00 -3.00; Mo -2.30 0.00 0.13; Mo 0.65 -2.34 -0.01; Mo 0.65 2.34 -0.01; Mo -1.78 2.22 -1.39; Mo -1.78 -2.22 -1.39; Mo 0.42 2.24 -3.03; Mo 0.42 -2.24 -3.03"}}, {"site_under_the_outermost_atoms_Å": 3.0, "the_guest_lies": "in the site", "formation_energy_eV": {"rev-vdW-DF2": -0.6, "RPBE": -0.05, "BEEF-vdW": -0.43, "r²SCAN+rVV10": -0.39, "range": "0.55 eV, 150% of their mean size", "signs": "agree"}, "energy_over_that_at_4.6_Å_eV": {"rev-vdW-DF2": -0.52, "RPBE": -0.51, "BEEF-vdW": -0.51, "r²SCAN+rVV10": -0.5, "range": "0.02 eV, 4% of their mean size", "signs": "agree"}, "in_rev-vdW-DF2": {"move_off_the_site_Å": 0.1, "height_over_the_clean_face's_outermost_atoms_Å": -3.13, "nearest_neighbours_Å": {"Mo": [2.69, 2.7, 2.7, 2.7, 2.78, 2.79, 2.79, 2.82, 3.05, 3.11, 3.16, 3.16, 3.16, 3.16]}, "bader_charge_e": -0.63, "largest_move_of_a_film_atom_Å": 0.06, "it_and_its_neighbours_Å": "As 0.00 0.00 -3.13; Mo 2.25 0.00 -4.61; Mo 0.00 2.25 -4.61; Mo 0.00 -2.25 -4.61; Mo -2.25 0.00 -4.62; Mo -2.22 0.00 -1.44; Mo 0.00 -2.23 -1.44; Mo 0.00 2.23 -1.44; Mo 2.26 0.00 -1.44; Mo 0.00 0.00 -6.18; Mo 0.20 0.00 -0.03; Mo -2.23 2.24 -3.03; Mo -2.23 -2.24 -3.03; Mo 2.24 -2.23 -3.03; Mo 2.24 2.23 -3.03"}}, {"site_under_the_outermost_atoms_Å": 4.6, "the_guest_lies": "in the site", "formation_energy_eV": {"rev-vdW-DF2": -0.08, "RPBE": 0.46, "BEEF-vdW": 0.08, "r²SCAN+rVV10": 0.11, "range": "0.54 eV, 296% of their mean size", "signs": "differ"}, "in_rev-vdW-DF2": {"move_off_the_site_Å": 0.01, "height_over_the_clean_face's_outermost_atoms_Å": -4.59, "nearest_neighbours_Å": {"Mo": [2.72, 2.74, 2.74, 2.75, 2.75, 2.75, 2.75, 2.75, 3.12, 3.14, 3.15, 3.15, 3.16, 3.16]}, "bader_charge_e": -0.68, "largest_move_of_a_film_atom_Å": 0.06, "it_and_its_neighbours_Å": "As 0.00 0.00 -4.59; Mo -2.23 0.00 -3.02; Mo -0.01 2.25 -3.03; Mo -0.01 -2.25 -3.03; Mo 2.26 0.00 -3.03; Mo 0.00 2.24 -6.19; Mo 0.00 -2.24 -6.19; Mo 2.24 0.00 -6.19; Mo -2.24 0.00 -6.19; Mo 0.02 0.00 -1.47; Mo 0.00 0.00 -7.73; Mo 2.23 2.23 -4.60; Mo 2.23 -2.23 -4.60; Mo -2.24 2.23 -4.60; Mo -2.24 -2.23 -4.60"}}], "doubts": ["Some of these results are doubtful; see the notes after them."], "notes_on_the_results": {"doubts": ["The state at 0.0 Å may be a magnet, as its test with spin gave no usable energy.", "The state at 0.0 Å isn't the lowest that was found. A structure with the guest over 2.4 Å from the site lies 0.11 eV lower, in rev-vdW-DF2 on the structures' mesh, and such structures weren't sought for themselves."]}, "run_times": ["rev-vdW-DF2 single points on a crystal at several volumes in VASP (1 atoms): 353 s on 16 vCPUs (AMD EPYC).", "RPBE single points on a crystal at several volumes in VASP (1 atoms): 25 s on 16 vCPUs (AMD EPYC).", "BEEF-vdW single points on a crystal at several volumes in VASP (1 atoms): 420 s on 16 vCPUs (AMD EPYC).", "r²SCAN+rVV10 single points on a crystal at several volumes in VASP (1 atoms): 94 s on 16 vCPUs (AMD EPYC).", "a search with the learned potential PET-MAD, 5 runs (56 atoms): 59 to 65 s each on 16 vCPUs (AMD EPYC).", "rev-vdW-DF2 relaxation of a slab in VASP, with the learned potential PET-MAD choosing the steps, 9 runs (56 atoms): 1,073 to 3,651 s each on 16 vCPUs (AMD EPYC, Intel Xeon).", "rev-vdW-DF2 single point on a slab in VASP, with Bader's charges by critic2, 5 runs (56 atoms): 998 to 1,481 s each on 16 vCPUs (AMD EPYC).", "RPBE, BEEF-vdW and r²SCAN+rVV10 single points on a slab in VASP, 5 runs (56 atoms): 2,401 to 4,897 s each on 16 vCPUs (AMD EPYC, Intel Xeon).", "rev-vdW-DF2 test for spin in VASP, 5 runs (56 atoms): 2,499 to 12,679 s each on 16 vCPUs (AMD EPYC).", "rev-vdW-DF2 relaxation of a molecule, and its single points in four functionals, in VASP, 2 runs (2 to 4 atoms): 132 to 254 s each on 16 vCPUs (AMD EPYC)."]}